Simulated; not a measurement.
{"formula": "RbLi2SeCl", "space_group": "I4mm", "property": "relaxed structure and formation energy", "method": {"name": "r²SCAN+rVV10", "program": "dft"}, "notes": ["A learned potential took the relaxation's first steps, and DFT finished it. No distortion of lower symmetry was looked for, except any that an order of spins or orbitals brings, so the crystal may be unstable against one.", "The hull is built from a list of measured and predicted phases of these elements, in the same method. Most of those were relaxed by a learned potential and then loosely by DFT, which in a few left the potential's cell as it was.", "The formation energy is relative to bcc Rb, bcc Li, trigonal Se and Cl₂ molecules.", "Our list of phases has no other structure of this formula, so none was compared.", "The gap in r²SCAN+rVV10 is typically 20 to 30% too narrow, by our tests."], "values": {"formation_energy_eV_per_atom": -1.703, "energy_above_hull_meV_per_atom": 62, "cohesive_energy_eV_per_atom": 3.32, "band_gap_eV": 3.43, "gap_is_direct": false, "least_direct_gap_eV": 3.56, "density_g_per_cm3": 3.02, "volume_Å3_per_atom": 23.5, "magnetic_order": "none", "dimensions_of_bonding": 3, "is_polar": true, "nearest_neighbours_Å": {"Li–Se": 2.45, "Li–Cl": 2.52, "Rb–Se": 3.53}, "neighbours": {"Rb": "4 Se at 3.53 Å and 4 Cl at 3.64 Å [RbSe₄Cl₄ cube]", "Li": "2 Se at 2.45 Å and 2 Cl at 2.52 Å [LiSe₂Cl₂ tetrahedron, angles 106 to 118°]", "Se": "4 Li at 2.45 Å and 4 Rb at 3.53 Å", "Cl": "4 Li at 2.52 Å and 4 Rb at 3.64 Å"}, "shortest_distances_of_other_pairs_Å": {"Li–Li": 2.98, "Rb–Li": 3.8}, "lowest_mixture_of_other_formulas": [{"formula": "Li2Se", "space_group": "Fm-3m", "share_of_atoms": 0.6, "formation_energy_eV_per_atom": -1.42, "structure_is_from": "the Materials Project"}, {"formula": "RbCl", "space_group": "Pm-3m", "share_of_atoms": 0.4, "formation_energy_eV_per_atom": -2.282, "structure_is_from": "the Materials Project"}], "energy_above_that_mixture_meV_per_atom": 62}, "structure": {"cell": {"a": 4.208, "c": 13.274}, "sites": [["Rb", "2a", 0, 0, 0], ["Li", "4b", 0, 0.5, 0.2383], ["Se", "2a", 0, 0, 0.643], ["Cl", "2a", 0, 0, 0.3427]], "relaxed_in": "r²SCAN+rVV10", "before_relaxation": {"source": "a calculated one from the Alexandria database", "space_group": "I4mm", "cell": {"a": 4.284, "c": 13.768}, "sites": [["Rb", "2a", 0, 0, 0], ["Li", "4b", 0, 0.5, 0.23], ["Se", "2a", 0, 0, 0.6361], ["Cl", "2a", 0, 0, 0.3294]]}}, "notes_on_the_results": {"notes": ["Through its 2 Se and 2 Cl, Li shares edges with 4 Li, and corners with 4 Li (Li–Se/Cl–Li 113 to 118°). That count leaves out Rb.", "The RbCl in the mixture lies 5 meV per atom below its usual form, which is in space group Fm-3m (COD 9009736).", "No moments survive from a start with parallel spins.", "The band gap is indirect, from the zone-boundary point k = (0.5, 0, 0.5) to Γ. The least direct gap lies at Γ. Here k is in the reciprocal axes of the conventional cell."], "on_the_method": {"known_error": "On compounds with a large volume per atom in our tests, it missed measured formation enthalpies by 0.06 eV per atom and volumes by 1.7% on average. Its competing phases and elements may have used any of our builds. Put on one zero, their energies agreed within 0.13 meV per atom in nine of ten, but about one magnetic run in fifty ended in another state."}}, "run_times": {"relaxation_and_ground_state": ["The learned potential PET-MAD, first guess at the structure, which DFT may not use (5 atoms): 14 s on 4 vCPUs (AMD EPYC).", "r²SCAN+rVV10 single point, 2 runs (5 atoms): 6 s (72 k-points, spin-polarised) and 10 s (400 k-points) on 4 vCPUs (Intel Xeon).", "r²SCAN+rVV10 relaxation (5 atoms, 72 k-points, 6 steps): 13 s on 4 vCPUs (Intel Xeon).", "r²SCAN+rVV10 single point with band energies, 2 runs (5 atoms, 72 k-points): 7 s (bands at 8 k-points) and 10 s (bands at 61 k-points) on 4 vCPUs (Intel Xeon).", "Together these used 4.0 vCPU-minutes."]}}